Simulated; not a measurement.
{"formula": "Mg3PtIn", "space_group": "Pmmn", "property": "orbital make-up of the electronic states", "method": {"name": "r²SCAN, with Löwdin's projections of the states", "program": "our DFT code", "known_error": "In our tests on 61 crystals, our DFT code and VASP agreed within 0.05 eV on a centre and 1 point on a share nine times in ten, but another choice of orbitals often changes a share by 10 to 60% of itself, and typically moves a centre by 0.1 eV, or by 0.3 for an early metal's d and 0.7 for a metal's p."}, "notes": ["Our DFT code projects the states on free atoms' orbitals, made orthogonal by Löwdin's method, and our own script averages over energy, so counts and shares are approximate.", "A shell's centre is the mean energy of the middle 80% of its filled states, over all its element's atoms, and its marks are the means around their 10% and 90% points. Its count includes its share of the bonds, so a formally empty shell has one too.", "Energies are from the Fermi level, and states are counted down to −12 eV, or −17 for In 5s and In 5p. A shell may have gaps between its marks, so its centre is a mean and needn't be a level. Weight in a distant band can pull a mark far out, and the centre too.", "Densities of states are of both spins, and are converged to about 5%, except beside narrow peaks and in dips. Those at the Fermi level are averaged over about 0.1 eV, so beside a steep edge they take in its tail.", "These states are calculated without spin–orbit coupling, which would split In 5p and Pt 5d."], "caution": "Some of these results are doubtful; see the notes after them.", "values": {"filled_shells": {"Pt 5d": {"electrons_per_atom": 9.4, "centre_eV": -3.57, "lower_mark_eV": -4.4, "upper_mark_eV": -2.4}, "In 5s": {"electrons_per_atom": 1.5, "centre_eV": -6.08, "lower_mark_eV": -8.0, "upper_mark_eV": -2.1}, "In 5p": {"electrons_per_atom": 3.3, "centre_eV": -2.57, "lower_mark_eV": -5.5, "upper_mark_eV": -0.5}}, "states_at_the_fermi_level_per_eV_per_atom": 0.33, "mean_states_per_eV_per_atom_in_ranges_from_the_fermi_level": {"−1.5 to 0 eV": 0.38, "−0.3 to 0 eV": 0.35, "0 to 0.3 eV": 0.33, "0 to 1.5 eV": 0.29}, "shares_at_the_fermi_level_percent": {"In 5p": 38, "Pt 5d": 11, "In 5s": 5, "the rest": 47}, "states_at_the_fermi_level_per_eV_per_atom_of_its_element": {"Pt 5d": 0.18, "In 5s": 0.081, "In 5p": 0.63}}, "structure": {"origin_choice": 2, "cell": {"a": 4.546, "b": 7.884, "c": 5.694}, "sites": [["Mg", "2a", 0.25, 0.25, 0.2545], ["Mg", "4e", 0.25, 0.0596, 0.8038], ["Pt", "2b", 0.25, 0.75, -0.0132], ["In", "2b", 0.25, 0.75, 0.4577]], "relaxed_in": "r²SCAN", "starting_structure": "a calculated one from the Alexandria database"}, "ground_state": {"method": "r²SCAN", "program": "our DFT code", "energy_above_hull_meV_per_atom": 50, "magnetic_order": "none"}, "notes_on_the_results": {"notes": ["Within 1.5 eV of the Fermi level the density of states, per eV and atom and averaged over about 0.1 eV, is highest (0.48) at −0.75 eV. Within 1.5 eV of the Fermi level it is lowest (0.27) at +1.25 eV.", "The rest of the states lies in shells that aren't named, such as most elements' outer s, or in no orbital, as between the atoms. At the Fermi level it is so large that the named shells are a poor description. Most metals' empty p shells aren't projected on, so their neighbours' counts and shares take in part of that weight."]}, "run_times": {"this_property": ["Our DFT code, r²SCAN single point with density of states (10 atoms, 240 k-points, 1,620-point k-mesh for the density of states): 29 s on 16 vCPUs (AMD EPYC)."]}}